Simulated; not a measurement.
{"formula": "CsTl2HgBr6", "space_group": "Cm", "property": "relaxed structure and formation energy", "method": {"name": "r²SCAN+rVV10", "program": "our DFT code"}, "notes": ["The values with spin–orbit coupling rest on a further run, with no atom moved. All the others leave it out. In our tests on six compounds, our DFT code and VASP differed by 0.01 eV per atom on average in the coupling's effect on the formation energy.", "The hull is built from a list of measured and predicted phases of these elements, in the same method. Most of those were relaxed by a learned potential and then loosely by DFT, which in a few left the potential's cell as it was.", "Without spin–orbit coupling, which lowers free atoms of Tl, Pb, Bi and Po, the cohesive energy is too high.", "The states at the Fermi level are averaged over about 0.1 eV.", "A label such as Br1 counts that element's sites, in the structure's order.", "The formation energy is relative to bcc Cs, hcp Tl, solid Hg and solid Br₂.", "Our list of phases has no other structure of this formula, so none was compared."], "caution": "Some of these results are doubtful; see the notes after them.", "values": {"formation_energy_eV_per_atom": -0.918, "energy_above_hull_meV_per_atom": 100, "cohesive_energy_eV_per_atom": 2.43, "band_gap_eV": 0.0, "states_at_fermi_level_per_eV_per_atom": 0.17, "unenhanced_sommerfeld_coefficient_mJ_per_K2_per_mol_of_atoms": 0.41, "density_g_per_cm3": 5.64, "volume_Å3_per_atom": 35.98, "magnetic_order": "none", "formation_energy_with_spin_orbit_eV_per_atom": -0.89, "band_gap_with_spin_orbit_eV": 0.0, "states_at_fermi_level_with_spin_orbit_per_eV_per_atom": 0.17, "dimensions_of_bonding": 3, "is_polar": true, "nearest_neighbours_Å": {"Hg–Br": 2.54, "Tl–Br": 2.88, "Cs–Br": 3.61}, "neighbours": {"Cs": "11 Br at 3.61 to 4.39 Å", "Tl": "6 Br at 2.88 to 3.28 Å", "Hg": "4 Br (1 at 2.54, 1 at 2.66 and 2 at 2.74 Å) [HgBr₄, with angles of 93, 96, 113 and 140°]", "Br1": "1 Hg at 2.66 Å, 2 Tl at 3.12 Å and 2 Cs at 3.61 and 4.25 Å", "Br2": "1 Hg at 2.54 Å, 2 Tl at 3.28 Å and 1 Cs at 4.39 Å", "Br3": "2 Tl at 2.88 and 2.92 Å (164° apart) and 2 Cs at 3.73 and 4.31 Å", "Br4": "1 Hg at 2.74 Å, 2 Tl at 3.14 and 3.16 Å and 2 Cs at 3.75 and 4.10 Å"}, "lowest_mixture_of_other_formulas": [{"formula": "Cs3Tl2Br9", "space_group": "R-3c", "share_of_atoms": 0.35, "formation_energy_eV_per_atom": -1.289, "structure_is_by_analogy": true}, {"formula": "Tl4HgBr6", "space_group": "P4/mnc", "share_of_atoms": 0.275, "formation_energy_eV_per_atom": -0.865, "structure_is_from": "the Materials Project"}, {"formula": "TlHgBr3", "space_group": "Pnma", "share_of_atoms": 0.25, "formation_energy_eV_per_atom": -0.725, "structure_is_by_analogy": true}, {"formula": "CsHgBr3", "space_group": "C2/c", "share_of_atoms": 0.125, "formation_energy_eV_per_atom": -1.186, "structure_is_from": "the Materials Project"}], "energy_above_that_mixture_meV_per_atom": 100}, "structure": {"cell": {"a": 11.354, "b": 10.493, "c": 7.846, "beta": 129.66}, "sites": [["Cs", "2a", 0, 0, 0], ["Tl", "4b", 0.0172, 0.2924, 0.5495], ["Hg", "2a", 0.3192, 0, 0.8248], ["Br", "2a", 0.0216, 0, 0.4794], ["Br", "2a", 0.5762, 0, 0.9101], ["Br", "4b", 0.2588, 0.2819, 0.516], ["Br", "4b", 0.2904, 0.1937, 0.0308]], "relaxed_in": "r²SCAN+rVV10", "before_relaxation": {"source": "a calculated one from the Alexandria database", "space_group": "Cm", "cell": {"a": 11.425, "b": 11.783, "c": 7.89, "beta": 127.46}, "sites": [["Cs", "2a", 0, 0, 0], ["Tl", "4b", 0.0241, 0.2658, 0.5657], ["Hg", "2a", 0.3445, 0, 0.8824], ["Br", "2a", 0.0565, 0, 0.5063], ["Br", "2a", 0.5483, 0, 0.8295], ["Br", "4b", 0.2721, 0.2957, 0.553], ["Br", "4b", 0.2994, 0.176, 0.0591]]}}, "notes_on_the_results": {"notes": ["DFT reaches this structure both by itself and after a learned potential has taken the relaxation's first steps. No distortion of lower symmetry was looked for, except any that an order of spins or orbitals brings, so the crystal may be unstable against one.", "The crystal's relaxation moved far from the starting structure.", "Through its 6 Br, Tl shares an edge with 1 Hg, and corners with 6 Tl (Tl–Br–Tl 83 to 164°) and 2 Hg. Through its 4 Br, Hg shares edges with 2 Tl, and corners with 4 Tl. That count leaves out Cs.", "No lower state came from starting with parallel spins."], "on_the_method": {"known_error": "On compounds with a large volume per atom in our tests, it missed measured formation enthalpies by 0.06 eV per atom and volumes by 1.7% on average. Its competing phases and elements may have used any of our builds. Put on one zero, their energies agreed within 0.13 meV per atom in nine of ten, but about one magnetic run in fifty ended in another state."}}, "run_times": {"relaxation_and_ground_state": ["The learned potential PET-MAD, first guess at the structure, which DFT may not use (10 atoms): 10 s on 4 vCPUs (AMD EPYC).", "Our DFT code, r²SCAN+rVV10 single point, 3 runs (10 atoms): from 19 s (60 k-points, light settings) to 26 s (3×3×3 k-mesh, spin-polarised) on 4 vCPUs (Intel Xeon), summing to 71 s.", "Our DFT code, r²SCAN+rVV10 single point, 2 runs (10 atoms, 60 k-points, spin-polarised, light settings): 10 to 15 s each on 16 vCPUs (Intel Xeon).", "Our DFT code, r²SCAN+rVV10 relaxation, 6 runs (10 atoms): from 8 s (48 k-points, 2 steps) to 50 s (256 k-points, 6 steps) on 16 vCPUs (Intel Xeon), summing to 2.9 min.", "Our DFT code, r²SCAN+rVV10 single point with band energies (10 atoms, 5×5×5 k-mesh, bands at 185 k-points): 24 s on 16 vCPUs (Intel Xeon).", "Our DFT code, r²SCAN+rVV10 single point with density of states (10 atoms, 60 k-points, 480-point k-mesh for the density of states): 22 s on 16 vCPUs (Intel Xeon).", "Our DFT code, r²SCAN+rVV10+SOC single point with density of states (10 atoms, 60 k-points, 480-point k-mesh for the density of states): 1.8 min on 16 vCPUs (Intel Xeon).", "Together these used 1.7 vCPU-hours."]}}